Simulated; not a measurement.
{"series": "Mo(PhEt)2* → Mo(cyclo[C(CHCH3)CHCHCHCHCH])(PhEt)* + H* (PhEt is ethylbenzene, C8H10), on the clean faces of conductors", "what_changes": "the face", "about": "These values are gathered from the members' own records, and the series may have further members that aren't given here. A pair of members is compared in the methods that have both. The methods disagree on it if two put it in opposite orders, each by more than any stated margin, and it's otherwise too close to tell if one is within that margin. Signs are counted likewise. A percentage is null where the mean size is within the margin. Agreement between methods doesn't show that they're right.", "quantities": [{"quantity": "the reaction's energy, in eV", "methods_and_checks": ["Plane-wave PAW DFT. rev-vdW-DF2 made the structures and vibrations, from starts that learned potentials proposed, and r²SCAN+rVV10, optB88-vdW and RPBE are single points on those structures. optB88-vdW is close kin to rev-vdW-DF2, so their agreement shows little, and RPBE has no dispersion, so it binds large fragments too weakly. A star marks what is adsorbed. Each fragment is alone in its cell on a clean face, where a film that grows is crowded and rough. Energies are electronic, with no zero-point energy unless they say so. Against 9 binding energies of H, O and small molecules on Ru, Rh and Ir, derived from measurements, the mean absolute error was 0.33 eV (29% of the mean size) in rev-vdW-DF2, 0.49 (43%) in r²SCAN+rVV10, 0.33 (29%) in optB88-vdW and 0.29 (25%) in RPBE. In rev-vdW-DF2, all of them were too strong. RPBE's error is mostly that of NH₃ and two alkanes, which it binds too weakly or not at all. In rev-vdW-DF2, 7 differences between them of over 0.2 eV (0.61 on average) were 25% off, and 100% had the right sign. So rev-vdW-DF2 missed our pass mark (0.2 eV and 25%, with differences under 50% off and 85% right in sign). Trends between faces are barely tested. No measured case had a halogen, a precursor or a large ligand, or was on Mo or a compound. In all 26 whole reactions that were checked against tabulated enthalpies (of metal halides, carbonyls and RuO₄), all four methods put the way from the gaseous precursor to the film too far uphill, by a mean 1.6 to 1.9 eV a molecule (47% to 57% of the mean size). Their spread doesn't show this error, and how it's shared among the steps is unknown."], "members": [{"member": "Mo(110)", "note": "Mo(PhEt)2* is taken as it lands from the gas, with no full bond from its Mo to the slab. A form with one may be much lower, and may be the one in which it lands on another face. Mo(cyclo[C(CHCH3)CHCHCHCHCH])(PhEt)* has a ring that lies on the slab, and holds its Mo by only one carbon, so it's well on the way to splitting.", "rev-vdW-DF2": -3.53, "r²SCAN+rVV10": -3.86, "optB88-vdW": -3.21, "RPBE": -2.18}, {"member": "Mo(111)", "note": "Mo(PhEt)2* has a ring that lies on the slab, and holds its Mo by only one carbon, so it's well on the way to splitting. Mo(cyclo[C(CHCH3)CHCHCHCHCH])(PhEt)* has a ring that lies on the slab, and holds its Mo by only one carbon, so it's well on the way to splitting.", "rev-vdW-DF2": -3.34, "r²SCAN+rVV10": -3.68, "optB88-vdW": -3.11, "RPBE": -2.86}, {"member": "Mo(321)", "note": "Mo(PhEt)2* has a ring that lies on the slab, and holds its Mo by only one carbon, so it's well on the way to splitting. Mo(cyclo[C(CHCH3)CHCHCHCHCH])(PhEt)* has a ring that lies on the slab, and holds its Mo by only one carbon, so it's well on the way to splitting. ", "rev-vdW-DF2": -0.76, "r²SCAN+rVV10": -0.94, "optB88-vdW": -0.68, "RPBE": -0.1}], "agreement": {"margin": 0.05, "all methods but RPBE": {"on_each_member's_sign": {"agree": 3, "disagree": 0}, "on_each_pair's_order": {"agree": 3, "disagree": 0}}, "all methods": {"on_each_member's_sign": {"agree": 3, "disagree": 0}, "on_each_pair's_order": {"agree": 2, "disagree": 1}}, "r²SCAN+rVV10 against rev-vdW-DF2": {"on_each_member's_sign": {"agree": 3, "disagree": 0}, "on_each_pair's_order": {"agree": 3, "disagree": 0}, "mean_difference": -0.283, "mean_absolute_difference_as_percent_of_the_mean_size": 11.1, "mean_absolute_difference_in_changes_between_members_as_percent_of_their_mean_size": 5.8}, "optB88-vdW against rev-vdW-DF2": {"on_each_member's_sign": {"agree": 3, "disagree": 0}, "on_each_pair's_order": {"agree": 3, "disagree": 0}, "mean_difference": 0.21, "mean_absolute_difference_as_percent_of_the_mean_size": 8.3, "mean_absolute_difference_in_changes_between_members_as_percent_of_their_mean_size": 8.7}, "RPBE against rev-vdW-DF2": {"on_each_member's_sign": {"agree": 3, "disagree": 0}, "on_each_pair's_order": {"agree": 2, "disagree": 1}, "mean_difference": 0.83, "mean_absolute_difference_as_percent_of_the_mean_size": 32.6, "mean_absolute_difference_in_changes_between_members_as_percent_of_their_mean_size": 31.4}}}, {"quantity": "the barrier, as the rise from the reactants to the highest of them, the top and the products, in eV", "methods_and_checks": ["Plane-wave PAW DFT. rev-vdW-DF2 made the structures and vibrations, from starts that learned potentials proposed, and r²SCAN+rVV10, optB88-vdW and RPBE are single points on those structures. optB88-vdW is close kin to rev-vdW-DF2, so their agreement shows little, and RPBE has no dispersion, so it binds large fragments too weakly. A star marks what is adsorbed. Each fragment is alone in its cell on a clean face, where a film that grows is crowded and rough. Energies are electronic, with no zero-point energy unless they say so. Against 15 barriers of small molecules on Ru, Rh, Ir and NiAl, derived from measurements (three are those of functionals that match molecular beams, one of them RPBE), the mean absolute error was 0.41 eV (46% of the mean size) in rev-vdW-DF2, 0.50 (55%) in r²SCAN+rVV10, 0.35 (39%) in optB88-vdW and 0.16 (18%) in RPBE. On average rev-vdW-DF2 put the 7 from the gas 0.56 eV (77%) too low, the 5 splittings on the surface 0.29 eV (31%) too low and the 3 recombinations 0.28 eV (22%) too high. In rev-vdW-DF2, 29 differences between them of over 0.2 eV (0.87 on average) were 58% off, and 86% had the right sign. So rev-vdW-DF2 missed our pass mark (0.2 eV and 25%, with differences under 50% off and 85% right in sign). RPBE met it. Trends between faces are barely tested. No measured case had a halogen, a precursor or a large ligand, or was on Mo or a silicide. In all 26 whole reactions that were checked against tabulated enthalpies (of metal halides, carbonyls and RuO₄), all four methods put the way from the gaseous precursor to the film too far uphill, by a mean 1.6 to 1.9 eV a molecule (47% to 57% of the mean size). Their spread doesn't show this error, and how it's shared among the steps is unknown."]}]}